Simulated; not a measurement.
{"formula": "BaMoO4", "space_group": "I4_1/amd", "property": "lattice thermal conductivity", "of": {"temperature_K": 600}, "method": {"name": "the phonons' Boltzmann equation by relaxation times, with three-phonon and isotope scattering, and wave-like tunnelling between branches, on forces from r²SCAN", "program": "The DFT code and phono3py 4.13, with our own scripts for the force constants", "known_error": "In our tests near 300 K, some in PBEsol, crystals that were too anharmonic for this method or had imaginary modes came out at 0.3 to 4 times the measured value."}, "notes": ["The crystal is taken as perfectly ordered, and any mixing of its elements on one kind of site, as in a solid solution, would usually lower the conductivity, and greatly if their masses differ widely.", "Wavevectors q are in the reciprocal axes of the conventional cell.", "The remaining notes are on the crystal's structure and ground state.", "In a wide-gap oxide of Ti, V, Nb, Ta, Mo or W, the gap in r²SCAN is typically 0 to 15% below the measured edge of absorption, by our tests."], "caution": "Some of these results are doubtful; see the notes after them.", "structure": {"origin_choice": 2, "cell": {"a": 8.018, "c": 7.14}, "sites": [["Ba", "4a", 0, 0.75, 0.125], ["Mo", "4b", 0, 0.25, 0.375], ["O", "16h", 0, 0.076, 0.2227]], "relaxed_in": "r²SCAN", "starting_structure": "a calculated one from the Open Quantum Materials Database"}, "values": {"conductivity_W_per_m_K": null}, "ground_state": {"method": "r²SCAN", "program": "dft", "energy_above_hull_meV_per_atom": 35, "magnetic_order": "none"}, "notes_on_the_results": {"notes": ["The conductivity isn't settled, since the fitted force constants give imaginary phonons, among them a long sound wave of 0.4i cm⁻¹ at q = (1/7, 0, 0) (in the Brillouin zone of I4_1/amd), moving the atoms mostly perpendicular to c, with 47% of its kinetic energy on Ba, 32% on Mo and 21% on O, which may be the fit's error or a real instability.", "With the imaginary modes simply left out, phono3py gives 1.9 W/(m K) at 600 K, as a mean over directions, with principal values from 1.6 to 2.5. That is by relaxation times and tunnelling, and without four-phonon scattering. It may be far off, and counts as no value. In our test in DFT, five real crystals with modes of up to 110i cm⁻¹ came out at 0.3 to 1.9 times their measured conductivities.", "A separate calculation of its harmonic spectrum, by frozen waves, found no imaginary mode at its own wavevectors.", "The remaining notes are on the crystal's structure and ground state.", "The crystal lies 35 meV per atom above another structure of this formula, a measured one (COD 2300459) in space group I4_1/a."]}, "run_times": {"this_property": ["Drawing of randomly displaced supercells: 1 s on 4 vCPUs (AMD EPYC).", "r²SCAN single point, 44 runs: from 6 s to 13 s (both of those: 60 atoms, 4 k-points) on 16 vCPUs, summing to 6.8 min.", "r²SCAN single point, 36 runs: from 12 s (48 atoms, 2 k-points) to 24 s (36 atoms, 2×2×2 k-mesh) on 4 vCPUs (AMD EPYC), summing to 11 min.", "r²SCAN DFPT permittivity and Born charges with their ground state (12 atoms, 45 k-points, further k-points of its own for the field's response): 9 s on 16 vCPUs (AMD EPYC).", "phono3py, harmonic phonons, after a fit of force constants to given forces (12 atoms, 686 q-points): 19 s on 16 vCPUs (Intel Xeon).", "phono3py, phonon Boltzmann transport by relaxation times with three-phonon scattering, after a fit of force constants to given forces (12 atoms, 686 q-points): 67 s on 16 vCPUs (Intel Xeon).", "Together these used 3.0 vCPU-hours."]}}